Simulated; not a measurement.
{"formula": "CaMgGa2", "space_group": "P4/mmm", "property": "plasma frequency and Fermi velocity", "method": {"name": "r²SCAN", "program": "The DFT code and BoltzTraP2 26.3.1", "known_error": "In our tests on 28 metals, its plasma frequencies missed the measured ones by 13% in the median and were mostly too high, most of all in the magnets Fe and FeSn, at 1.7 and 2.6 times the measured."}, "notes": ["BoltzTraP2 interpolated the bands from 550 irreducible k-points. The sums over the Fermi surface are at 300 K, without spin–orbit coupling. The plasma frequency is Drude's, unscreened. All electrons are taken to have one mean free path λ, which isn't calculated. Correlations that make electrons heavier are left out."], "values": {"plasma_frequency_eV": 6.66, "rms_fermi_velocity_1e5_m_per_s": 11.5, "resistivity_times_mean_free_path_1e-16_ohm_m2": 13.3, "lowest_plasma_frequency_eV": 4.61, "highest_plasma_frequency_eV": 7.47, "resistivity_times_mean_free_path_along_best_axis_1e-16_ohm_m2": 10.9, "resistivity_times_mean_free_path_along_worst_axis_1e-16_ohm_m2": 24.1}, "structure": {"cell": {"a": 3.467, "c": 6.998}, "sites": [["Ca", "1a", 0, 0, 0], ["Mg", "1b", 0, 0, 0.5], ["Ga", "2h", 0.5, 0.5, 0.2907]], "relaxed_in": "r²SCAN", "starting_structure": "a calculated one from the Alexandria database"}, "ground_state": {"method": "r²SCAN", "program": "dft", "energy_above_hull_meV_per_atom": 100, "magnetic_order": "none"}, "notes_on_the_results": {"notes": ["The plasma frequency is 7.47 eV in the ab plane and 4.61 along c, with a root mean square of 6.66. On their own k-mesh, these sums have 0.27 states per eV and atom at the Fermi level.", "The resistivity times λ is 10.9 × 10⁻¹⁶ Ω m² in the ab plane and 24.1 along c, with a harmonic mean of 13.3.", "The remaining notes are on the crystal's structure and ground state.", "Another structure of this formula, one from Alexandria in space group Pnma, lies 73 meV per atom below the crystal."]}, "run_times": {"this_property": ["r²SCAN single point with band energies, 5 runs (4 atoms, 512 k-points): from 9 s (bands at 105 k-points) to 24 s (bands at 550 k-points) on 4 vCPUs (Intel Xeon), summing to 79 s.", "BoltzTraP2, band interpolation and Boltzmann transport, 3 runs (4 atoms, 5 bands): from 8 s (550 irreducible k-points) to 10 s (228 irreducible k-points) on 4 vCPUs (AMD EPYC), summing to 28 s.", "Together these used 7.1 vCPU-minutes."]}}